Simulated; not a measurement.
{"formula": "Sc3CoSn", "space_group": "P6_3/mmc", "property": "Mössbauer parameters", "of": {"nucleus": "119Sn"}, "method": {"name": "r²SCAN", "program": "dft", "known_error": "These runs use the DFT code's usual PAW data, as the ground state did."}, "notes": ["The parameters are for atoms at rest. Velocities are for the γ ray of 23.87 keV. The splitting has the sign of eQVzz, for the excited level's tabulated quadrupole moment Q of −132 mb (Stone, IAEA, INDC(NDS)-0833, 2021).", "The hyperfine field rests on the calculated magnetic order, leaves out its orbital and dipolar parts, and isn't given as a value. At Sb in Pd₂MnSb it was 15% too large (Phys. Rev. C 13, OSTI 7362589).", "The isomer shift is against CaSnO₃ or SnO₂, from the density at the nucleus by a straight line that is fitted to the measured shifts of 27 sites. How well it ranks similar crystals hasn't been tested.", "Spin–orbit coupling is left out, which can move the gradients at and beside Sn. In our tests it moved some heavy elements' by next to nothing, and Bi's in Bi₂Se₃ by over half.", "The gradients are those of the magnetic state, whose order, uneven filling of the orbitals or slight distortion can give a site a gradient or an asymmetry that the structure's symmetry forbids.", "The remaining notes are on the crystal's structure and ground state.", "r²SCAN puts the magnetic metals Cr, Fe and Co too low in energy beside many of their compounds, so one that has been made can seem unstable, most of all where that element is among its competing phases."], "caution": "The crystal's structure or ground state is in some doubt; see the notes after the results.", "values": {"sites": {"Sn": {"isomer_shift_mm_per_s": 1.73, "quadrupole_splitting_mm_per_s": 0.69, "Vzz_1e21_V_per_m2": -8.3, "asymmetry": 0, "Vzz_axis": "along c", "contact_hyperfine_field_T": null}}}, "structure": {"cell": {"a": 6.898, "c": 5.07}, "sites": [["Sc", "6h", 0.8257, 0.6514, 0.25], ["Co", "2a", 0, 0, 0], ["Sn", "2c", "1/3", "2/3", 0.25]], "relaxed_in": "r²SCAN", "starting_structure": "a calculated one from the Alexandria database"}, "ground_state": {"method": "r²SCAN", "program": "dft", "energy_above_hull_meV_per_atom": 103, "magnetic_order": "antiferromagnetic"}, "notes_on_the_results": {"notes": ["At Sn the calculation gives a contact hyperfine field of zero.", "By Löwdin's projections in the DFT code, Sn's valence shell holds 1.48 s and 3.54 p electrons, of which the p orbital along the axis of Vzz holds 1.23 electrons, and the two across it 1.16 each on average. These counts move charge from anions to cations, so they compare only between sites with like neighbours, and to about 0.03 electron. In our tests an imbalance of under 0.2 electron followed the gradient poorly. In a few test crystals an s electron was worth about +3.6 mm/s of shift, and a p electron −0.4.", "The remaining notes are on the crystal's structure and ground state.", "DFT often gives a metal weak moments that the real one lacks, so this one's may not be real."]}, "run_times": {"this_property": ["r²SCAN single point with electric field gradients (10 atoms, 2,304 k-points, spin-polarised): 4.5 min on 16 vCPUs (Intel Xeon).", "r²SCAN single point with electric field gradients on a coarser k-mesh as a check (10 atoms, 1,053 k-points, spin-polarised): 4.2 min on 4 vCPUs (Intel Xeon).", "r²SCAN single point, 2 runs (10 atoms, 490 k-points, spin-polarised): 40 to 47 s each on 16 vCPUs (AMD EPYC).", "Together these used 1.9 vCPU-hours."]}}